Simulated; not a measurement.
{"formula": "PtCuAu14", "space_group": "Amm2", "property": "orbital make-up of the electronic states", "method": {"name": "r²SCAN, with Löwdin's projections of the states", "program": "our DFT code", "known_error": "In our tests on 61 crystals, our DFT code and VASP agreed within 0.05 eV on a centre and 1 point on a share nine times in ten, but another choice of orbitals often changes a share by 10 to 60% of itself, and typically moves a centre by 0.1 eV, or by 0.3 for an early metal's d and 0.7 for a metal's p."}, "notes": ["Our DFT code projects the states on free atoms' orbitals, made orthogonal by Löwdin's method, and our own script averages over energy, so counts and shares are approximate.", "A shell's centre is the mean energy of the middle 80% of its filled states, over all its element's atoms, and its marks are the means around their 10% and 90% points. Its count includes its share of the bonds, so a formally empty shell has one too.", "Energies are from the Fermi level, and states are counted down to −12 eV. A shell may have gaps between its marks, so its centre is a mean and needn't be a level. Weight in a distant band can pull a mark far out, and the centre too.", "Densities of states are of both spins, and are converged to about 5%, except beside narrow peaks and in dips. Those at the Fermi level are averaged over about 0.1 eV, so beside a steep edge they take in its tail.", "These states are calculated without spin–orbit coupling, which would split Au 5d and Pt 5d."], "caution": "Some of these results are doubtful; see the notes after them.", "values": {"filled_shells": {"Pt 5d": {"electrons_per_atom": 9.2, "centre_eV": -2.44, "lower_mark_eV": -5.4, "upper_mark_eV": -0.9}, "Cu 3d": {"electrons_per_atom": 9.8, "centre_eV": -2.05, "lower_mark_eV": -3.7, "upper_mark_eV": -1.4}, "Au 5d": {"electrons_per_atom": 9.8, "centre_eV": -4.26, "lower_mark_eV": -6.3, "upper_mark_eV": -2.1}}, "states_at_the_fermi_level_per_eV_per_atom": 0.36, "mean_states_per_eV_per_atom_in_ranges_from_the_fermi_level": {"−1.5 to 0 eV": 0.51, "−0.3 to 0 eV": 0.33, "0 to 0.3 eV": 0.27, "0 to 1.5 eV": 0.26}, "shares_at_the_fermi_level_percent": {"Au 5d": 27, "Pt 5d": 8, "Cu 3d": 3, "the rest": 62}, "states_at_the_fermi_level_per_eV_per_atom_of_its_element": {"Pt 5d": 0.46, "Cu 3d": 0.16, "Au 5d": 0.11}}, "structure": {"cell": {"a": 9.517, "b": 5.787, "c": 9.921}, "sites": [["Pt", "2a", 0, 0, 0], ["Cu", "2a", 0, 0, 0.4996], ["Au", "2b", 0.5, 0, 0.1607], ["Au", "2b", 0.5, 0, 0.6607], ["Au", "4c", 0.2459, 0, 0.3315], ["Au", "4c", 0.2492, 0, 0.8308], ["Au", "4d", 0, 0.2499, 0.2524], ["Au", "4e", 0.5, 0.249, 0.4119], ["Au", "8f", 0.2409, 0.2474, 0.5787]], "relaxed_in": "r²SCAN", "starting_structure": "a calculated one from the Alexandria database"}, "ground_state": {"method": "r²SCAN", "program": "our DFT code", "energy_above_hull_meV_per_atom": 29, "magnetic_order": "none"}, "notes_on_the_results": {"notes": ["Within 1.5 eV of the Fermi level the density of states, per eV and atom and averaged over about 0.1 eV, is highest (1.12) at −1.30 eV. Within 1.5 eV of the Fermi level it is lowest (0.17) at +0.35 eV.", "The rest of the states lies in shells that aren't named, such as most elements' outer s, or in no orbital, as between the atoms. At the Fermi level it is so large that the named shells are a poor description. Most metals' empty p shells aren't projected on, so their neighbours' counts and shares take in part of that weight."]}, "run_times": {"this_property": ["Our DFT code, r²SCAN single point with density of states (16 atoms, 196 k-points, 1,183-point k-mesh for the density of states): 2.1 min on 16 vCPUs (Intel Xeon)."]}}